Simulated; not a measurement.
{"formula": "TlPbCoCl5", "space_group": "C2/c", "property": "altermagnetism and spin splitting", "method": {"name": "r²SCAN+U+rVV10 (U = 2.3 eV on Co)", "program": "dft", "known_error": "Its classing of a given order agreed with a second analysis for all 137 antiferromagnets in our tests, so it is as sure as the calculated order and structure."}, "notes": ["These values belong to the calculated collinear order, which may well not be the real one, and another order would have others.", "The values leave out spin–orbit coupling.", "The remaining notes are on the crystal's structure and ground state.", "In our tests on five chlorides and bromides, the gap in r²SCAN with a U was up to 1.5 eV too narrow.", "With spin–orbit coupling a gap in r²SCAN+U+rVV10 is usually too narrow, so it needn't be nearer the real one than the gap without.", "r²SCAN+U+rVV10 can choose the wrong magnetic order, or give one to a crystal that really has none."], "structure": {"cell": {"a": 8.898, "b": 12.265, "c": 9.636, "beta": 113.51}, "sites": [["Tl", "4e", 0, 0.3576, 0.25], ["Pb", "4a", 0, 0, 0], ["Co", "4e", 0, 0.6839, 0.25], ["Cl", "4e", 0, 0.1118, 0.25], ["Cl", "8f", 0.1291, 0.2113, 0.6361], ["Cl", "8f", 0.1689, 0.422, 0.9464]], "relaxed_in": "r²SCAN+U+rVV10 (U = 2.3 eV on Co)", "starting_structure": "a calculated one from the Alexandria database"}, "values": {"is_altermagnet": false, "largest_spin_moment_within_a_sphere_μB": 2.59}, "ground_state": {"method": "r²SCAN+U+rVV10", "program": "dft", "energy_above_hull_meV_per_atom": 79, "magnetic_order": "antiferromagnetic"}, "notes_on_the_results": {"notes": ["In the calculated order, spins are opposed in all of the Co–Co pairs at 5.34 Å and in all at 6.60 Å. The real crystal's pattern can be another.", "It isn't an altermagnet, since an inversion takes one spin's atoms to the other's, which makes the two spins' bands the same at every k-point. None of the orders that were searched is one."]}}